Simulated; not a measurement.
{"formula": "MgFeScO4", "space_group": "Imma", "property": "band gap and magnetic moments under pressure", "method": {"name": "r²SCAN+U (U = 2.5 eV on Fe), from cells of slightly less and more volume with the shape and atoms relaxed, at 0 K", "program": "dft", "known_error": "In our tests of r²SCAN on nine mostly stiff crystals without moments, the gap's dE/d ln V was on average 1.0 eV from the measured one and its dE/dP 7 meV per GPa, though a soft crystal's error per GPa can be many times that, and those tests say nothing of a magnet's slopes."}, "notes": ["The remaining notes are on the crystal's structure and ground state.", "In our tests on oxides, the gap in r²SCAN with a U missed measured ones by 0.5 eV on average, and was about as often too wide as too narrow.", "r²SCAN+U can choose the wrong magnetic order, or give one to a crystal that really has none."], "values": {"gap_slope_with_pressure_meV_per_GPa": 7.3, "gap_slope_with_log_volume_eV": -1.27, "least_direct_gap_slope_with_log_volume_eV": -1.27, "log_moment_slope_with_log_volume": 0.04, "hydrostatic_bulk_modulus_GPa": 173}, "structure": {"cell": {"a": 5.992, "b": 6.113, "c": 8.516}, "sites": [["Mg", "4c", 0.25, 0.25, 0.25], ["Fe", "4e", 0, 0.25, 0.6292], ["Sc", "4a", 0, 0, 0], ["O", "8h", 0, 0.0095, 0.2456], ["O", "8i", 0.2401, 0.25, 0.0045]], "relaxed_in": "r²SCAN+U (U = 2.5 eV on Fe)", "starting_structure": "a calculated one from the Alexandria database"}, "ground_state": {"method": "r²SCAN+U", "program": "dft", "energy_above_hull_meV_per_atom": 48, "band_gap_eV": 3.15, "magnetic_order": "antiferromagnetic"}, "notes_on_the_results": {"notes": ["With 2% less and more volume (steps of 0.02 in ln V), and the shape and atoms relaxed, in the same magnetic order, the pressure changes by +3.61 and −3.32 GPa, which is a bulk modulus of 173 GPa. Each 1% of volume changes a by 0.36%, b by 0.30% and c by 0.34%.", "The r²SCAN+U gap changes by +24 meV when squeezed and by −27 meV when stretched, so dE/d ln V is −1.27 eV and dE/dP is 7.3 meV per GPa.", "The gap stays direct, so the least direct gap has nearly the same slope.", "The integral of the spin density's size, which is 0.71 μB per atom, changes by −0.07% when squeezed and by +0.07% when stretched, so d ln m/d ln V is 0.04."]}, "run_times": {"this_property": ["r²SCAN+U relaxation in a fixed cell, 6 runs (28 atoms, 144 k-points, spin-polarised): from 36 s (2 steps) to 64 s (4 steps) on 16 vCPUs (AMD EPYC), summing to 5.2 min.", "r²SCAN+U single point with band energies, 3 runs (28 atoms, 144 k-points, bands at 47 k-points, spin-polarised): 20 to 28 s each on 16 vCPUs (AMD EPYC), summing to 75 s.", "Together these used 1.7 vCPU-hours."]}}